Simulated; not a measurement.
{"material": "amorphous Zr₀.₆Tm₀.₄O₁.₈ on InP", "family": "amorphous insulators on silicon, germanium and other cubic channels", "design": {"channel": "InP", "host": "Zr", "guest": "Tm", "share": 0.4, "nitrogen": 0}, "what": "one cell of amorphous Zr₀.₆Tm₀.₄O₁.₈", "formula": "Tm14Zr21O63", "method": "Quenched from the melt with the learned potential PET-MAD, which also gave the vibrations, and relaxed with its cell in r²SCAN (our DFT code). The gap with vibrations is from one snapshot, so its difference from the gap at rest is noisy. A gap is at Γ. It passes over one filled level for every 20 anions, and up to as many empty ones that are spread over fewer than ten atoms. The optical permittivity is from r²SCAN in VASP.", "check_against_measurements": {"summary": "This method failed its check, against internal photoemission from one group on 12 channels and photoemission from seven groups on silicon. Between channels, a change in the insulator's conduction edge over the channel's valence edge was 0.68 eV off (root mean square), where 0.5 was allowed and predicting no change gives 0.70. A change of insulator was 0.69 eV off for electrons, against 0.64, and 0.87 for holes, against 0.92. Without silica, both were about twice as far off as predicting no change. Against internal photoemission, the conduction edges of insulators other than silica lay 0.5 eV too low on silicon, on average, and 0.5 eV too high on germanium. Barriers for holes were 0.7 eV too high on average, and Al₂O₃'s and HfO₂'s on silicon 0.9 to 2.3 eV too high. Nine of the alloy channels weren't compared, SiGe among them. The channel's gap, which the barrier for electrons subtracts, is unchecked, as are the density, the permittivity and the bonds.", "properties": {}}, "known_limit": "Where our DFT code holds a lanthanide's 4f shell in the core, it uses pslibrary's PAW files with an added f projector. That projector was set by agreement with VASP, so a repeat in VASP isn't wholly independent.", "caveats": ["The learned potential treated Tm as Lu. DFT has Tm with its 4f shell in the core, so the edges leave out any 4f levels.", "By our own rule, a cell is partly crystallised if its cations' strongest Bragg peak is over half a perfect crystal's. Glassy ones have 0.15 to 0.4 of it, and some lie between.", "The hybrid's gaps of these glasses can miss those of real films by about 2 eV either way. Silica's is 9.9 eV against a measured 8.9 (Afanas'ev and Stesmans, 2000)."], "quench_ps": 14.4, "partly_crystallised": false, "density_g_cm3": 6.77, "optical_permittivity_zz": 4.109, "gap_ev": {"r2scan": 4.329, "hse06": 5.394, "dielectric_dependent_pbe0": 6.094, "dielectric_dependent_pbe0_with_vibrations": 5.958}, "cations": {"Tm": {"anions_around": 6.571, "median_bond_angstrom": 2.264}, "Zr": {"anions_around": 6.333, "median_bond_angstrom": 2.123}}, "largest_force_left_ev_angstrom": 0.028, "structure_from_learned_potential": {"lattice_angstrom": [[10.89, 0.0, 0.0], [0.0, 10.89, 0.0], [0.0, 0.0, 10.89]], "sites_fractional": [["O", 0.7473, 0.3878, 0.8134], ["Tm", 0.1297, 0.5235, 0.7352], ["Tm", 0.995, 0.9469, 0.2079], ["O", 0.9436, 0.7434, 0.5083], ["Zr", 0.5534, 0.8653, 0.3083], ["Zr", 0.9246, 0.6344, 0.0474], ["O", 0.2875, 0.9093, 0.8398], ["O", 0.9293, 0.5517, 0.6758], ["Zr", 0.6839, 0.4756, 0.9771], ["O", 0.9683, 0.806, 0.0628], ["O", 0.2384, 0.6141, 0.3136], ["O", 0.8289, 0.1886, 0.7043], ["O", 0.2677, 0.4231, 0.8644], ["O", 0.4615, 0.4574, 0.3473], ["Zr", 0.0964, 0.2353, 0.337], ["Zr", 0.562, 0.6117, 0.6878], ["O", 0.7562, 0.2941, 0.5073], ["O", 0.2304, 0.6661, 0.0667], ["O", 0.492, 0.2309, 0.4007], ["Tm", 0.8999, 0.0187, 0.7927], ["O", 0.5337, 0.9737, 0.9728], ["Zr", 0.6598, 0.2167, 0.7937], ["O", 0.0044, 0.1258, 0.9296], ["O", 0.1449, 0.4136, 0.3569], ["O", 0.7449, 0.175, 0.963], ["O", 0.0844, 0.334, 0.0644], ["O", 0.8035, 0.9565, 0.6069], ["O", 0.2656, 0.6704, 0.797], ["O", 0.0302, 0.0609, 0.6414], ["Zr", 0.5878, 0.3708, 0.4863], ["O", 0.0239, 0.634, 0.8861], ["Zr", 0.8428, 0.4481, 0.2522], ["O", 0.4559, 0.4797, 0.5948], ["Zr", 0.4136, 0.0513, 0.8445], ["O", 0.5448, 0.2664, 0.6458], ["O", 0.2171, 0.1556, 0.4647], ["O", 0.5074, 0.1379, 0.1703], ["Zr", 0.3984, 0.3504, 0.739], ["Tm", 0.2899, 0.0721, 0.1592], ["O", 0.9964, 0.2693, 0.5078], ["O", 0.2857, 0.1829, 0.7439], ["Zr", 0.8808, 0.719, 0.7627], ["Tm", 0.1885, 0.4668, 0.1669], ["O", 0.218, 0.8793, 0.553], ["Zr", 0.3283, 0.8107, 0.6814], ["Zr", 0.6249, 0.9022, 0.641], ["O", 0.4903, 0.2341, 0.8734], ["Tm", 0.166, 0.2479, 0.914], ["O", 0.613, 0.3908, 0.1323], ["O", 0.5582, 0.6204, 0.0259], ["Zr", 0.0393, 0.9011, 0.5337], ["Zr", 0.9211, 0.2199, 0.0688], ["O", 0.8354, 0.0685, 0.1535], ["O", 0.6209, 0.0392, 0.7636], ["O", 0.3759, 0.4531, 0.1112], ["O", 0.0159, 0.8454, 0.7499], ["Zr", 0.2632, 0.7768, 0.2268], ["Tm", 0.7749, 0.6342, 0.4805], ["O", 0.4452, 0.7377, 0.2233], ["Zr", 0.6518, 0.0673, 0.086], ["O", 0.6447, 0.7217, 0.366], ["O", 0.0058, 0.5625, 0.1998], ["Zr", 0.4558, 0.3143, 0.2189], ["O", 0.7775, 0.6322, 0.9084], ["Tm", 0.4004, 0.0693, 0.4747], ["O", 0.6936, 0.4999, 0.6024], ["Zr", 0.0643, 0.6277, 0.4], ["Tm", 0.1477, 0.7997, 0.9334], ["O", 0.6562, 0.8927, 0.159], ["Tm", 0.3022, 0.4917, 0.4646], ["Tm", 0.3748, 0.574, 0.9546], ["Tm", 0.5707, 0.582, 0.2277], ["O", 0.9201, 0.2803, 0.2603], ["O", 0.5836, 0.969, 0.4644], ["O", 0.4679, 0.7332, 0.5788], ["O", 0.0915, 0.1139, 0.1907], ["Tm", 0.8509, 0.124, 0.5119], ["O", 0.4294, 0.9768, 0.6554], ["O", 0.3685, 0.9487, 0.311], ["Zr", 0.1357, 0.2174, 0.6246], ["O", 0.789, 0.8643, 0.8553], ["O", 0.2983, 0.1211, 0.9782], ["O", 0.7642, 0.5976, 0.1475], ["O", 0.6925, 0.4786, 0.3561], ["Tm", 0.636, 0.7948, 0.9618], ["O", 0.1918, 0.9037, 0.1103], ["O", 0.5156, 0.4896, 0.8301], ["O", 0.2776, 0.2585, 0.2339], ["O", 0.5281, 0.7679, 0.7999], ["O", 0.0961, 0.8075, 0.3294], ["O", 0.7172, 0.7273, 0.6503], ["O", 0.9752, 0.0176, 0.3991], ["Zr", 0.8595, 0.3787, 0.6554], ["O", 0.2458, 0.3801, 0.6185], ["O", 0.166, 0.6068, 0.553], ["O", 0.8486, 0.4024, 0.0525], ["O", 0.9156, 0.5181, 0.412], ["O", 0.0401, 0.3346, 0.7477]]}, "structure_after_r2scan": {"lattice_angstrom": [[10.775, -0.031, -0.304], [-0.031, 11.041, -0.13], [-0.304, -0.13, 10.914]], "sites_fractional": [["O", 0.7443, 0.3879, 0.81], ["Tm", 0.1279, 0.5233, 0.7322], ["Tm", 0.9921, 0.9487, 0.2032], ["O", 0.9427, 0.7412, 0.5004], ["Zr", 0.5577, 0.8717, 0.3089], ["Zr", 0.9247, 0.6278, 0.0511], ["O", 0.2863, 0.9037, 0.8457], ["O", 0.9258, 0.5551, 0.6729], ["Zr", 0.678, 0.4772, 0.9787], ["O", 0.9572, 0.8012, 0.0608], ["O", 0.2447, 0.6251, 0.3238], ["O", 0.8341, 0.1941, 0.7012], ["O", 0.2711, 0.4196, 0.864], ["O", 0.4599, 0.4542, 0.3538], ["Zr", 0.1035, 0.246, 0.3334], ["Zr", 0.561, 0.6021, 0.6899], ["O", 0.7598, 0.2957, 0.5076], ["O", 0.2274, 0.666, 0.0735], ["O", 0.5097, 0.2246, 0.3839], ["Tm", 0.8976, 0.0167, 0.7869], ["O", 0.5428, 0.9776, 0.9517], ["Zr", 0.6628, 0.2162, 0.7891], ["O", 0.9969, 0.1358, 0.9263], ["O", 0.1559, 0.4204, 0.3594], ["O", 0.7346, 0.1976, 0.9701], ["O", 0.0857, 0.3387, 0.0634], ["O", 0.8214, 0.9466, 0.6011], ["O", 0.2596, 0.6709, 0.8067], ["O", 0.0308, 0.0632, 0.6384], ["Zr", 0.5884, 0.3666, 0.4847], ["O", 0.0209, 0.6283, 0.891], ["Zr", 0.8373, 0.45, 0.2505], ["O", 0.4648, 0.4531, 0.6029], ["Zr", 0.3943, 0.0532, 0.8499], ["O", 0.5312, 0.2361, 0.6312], ["O", 0.2297, 0.1619, 0.4633], ["O", 0.5022, 0.1419, 0.1548], ["Zr", 0.3972, 0.3445, 0.7409], ["Tm", 0.289, 0.0752, 0.1643], ["O", 0.0001, 0.2577, 0.49], ["O", 0.2818, 0.1798, 0.7432], ["Zr", 0.8801, 0.7137, 0.7725], ["Tm", 0.1952, 0.4719, 0.1747], ["O", 0.2083, 0.8725, 0.5694], ["Zr", 0.3291, 0.8021, 0.6881], ["Zr", 0.6425, 0.9002, 0.6553], ["O", 0.4933, 0.2288, 0.866], ["Tm", 0.1573, 0.2546, 0.9104], ["O", 0.6177, 0.395, 0.1319], ["O", 0.5561, 0.6265, 0.0263], ["Zr", 0.0286, 0.9014, 0.527], ["Zr", 0.917, 0.228, 0.0641], ["O", 0.8377, 0.0699, 0.1369], ["O", 0.6747, 0.0414, 0.7628], ["O", 0.384, 0.4657, 0.1194], ["O", 0.0119, 0.8433, 0.7718], ["Zr", 0.2619, 0.7821, 0.2326], ["Tm", 0.7756, 0.6282, 0.482], ["O", 0.4445, 0.7454, 0.2213], ["Zr", 0.6491, 0.0735, 0.0784], ["O", 0.6436, 0.7246, 0.3669], ["O", 0.0102, 0.5629, 0.2042], ["Zr", 0.4598, 0.3159, 0.2159], ["O", 0.7705, 0.6323, 0.9087], ["Tm", 0.4251, 0.0853, 0.494], ["O", 0.6926, 0.4972, 0.6019], ["Zr", 0.0649, 0.6319, 0.3985], ["Tm", 0.1443, 0.7972, 0.9355], ["O", 0.6508, 0.9026, 0.1581], ["Tm", 0.3128, 0.5113, 0.4799], ["Tm", 0.3696, 0.5744, 0.9578], ["Tm", 0.5628, 0.5839, 0.2281], ["O", 0.9216, 0.2871, 0.2507], ["O", 0.5908, 0.9669, 0.4764], ["O", 0.427, 0.6798, 0.5799], ["O", 0.0935, 0.1147, 0.1971], ["Tm", 0.849, 0.1221, 0.5098], ["O", 0.4427, 0.9657, 0.6684], ["O", 0.3745, 0.9546, 0.3148], ["Zr", 0.1364, 0.2175, 0.6151], ["O", 0.7766, 0.8582, 0.8394], ["O", 0.2879, 0.1222, 0.9793], ["O", 0.7629, 0.599, 0.15], ["O", 0.6902, 0.4782, 0.3565], ["Tm", 0.6382, 0.7945, 0.9623], ["O", 0.1876, 0.9056, 0.1122], ["O", 0.5152, 0.4877, 0.8341], ["O", 0.2815, 0.2671, 0.2262], ["O", 0.5274, 0.7623, 0.7909], ["O", 0.094, 0.8115, 0.3292], ["O", 0.7117, 0.7215, 0.6467], ["O", 0.9581, 0.0078, 0.3921], ["Zr", 0.8546, 0.3801, 0.6624], ["O", 0.244, 0.3828, 0.6191], ["O", 0.1602, 0.6066, 0.5583], ["O", 0.851, 0.4144, 0.0477], ["O", 0.919, 0.5179, 0.4094], ["O", 0.0411, 0.337, 0.7412]]}, "run_times": ["r²SCAN and HSE06 on the channel's crystal in our DFT code (8 atoms): 28 s on 16 vCPUs (AMD EPYC).", "melt, quench and vibrations of the glass with PET-MAD, 6 runs (98 atoms): 2,028 to 2,115 s each on 4 vCPUs (AMD EPYC).", "r²SCAN relaxation of the glass in our DFT code, 6 runs (98 atoms): 185 to 569 s each on 16 vCPUs (AMD EPYC, Intel Xeon).", "levels of the glass in our DFT code, once with HSE06 and twice with dielectric-dependent PBE0, 6 runs (98 atoms): 231 to 616 s each on 16 vCPUs (AMD EPYC, Intel Xeon).", "melt and quench of the insulator on the channel with PET-MAD, 10 runs (240 atoms): 1,136 to 1,668 s each on 16 vCPUs (AMD EPYC).", "r²SCAN relaxation of the stack in our DFT code, 10 runs (240 atoms): 244 to 1,246 s each on 16 vCPUs (AMD EPYC, Intel Xeon)."]}